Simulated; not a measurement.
{"series": "decomposition of an adsorbed fragment, as the reaction changes (crystal: Si; face: (001)-2×1; cover of the other sites: none; other atom's group: Cl; strain: strained by −1.5% in its plane; at the two atoms of one dimer (Si–SiH₂Cl and Si–Cl))", "what_changes": "the reaction", "about": "These values are gathered from the members' own records, and the series may have further members that aren't given here. A pair of members is compared in the methods that have both. The methods disagree on it if two put it in opposite orders, each by more than any stated margin, and it's otherwise too close to tell if one is within that margin. Signs are counted likewise. A percentage is null where the mean size is within the margin. Agreement between methods doesn't show that they're right.", "quantities": [{"quantity": "the barrier from the lowest earlier minimum on the surface to the saddle, in eV", "methods_and_checks": ["Plane-wave PAW DFT on slabs in the DFT code, with no zero-point terms. A learned potential proposed the structures, r²SCAN+rVV10 converged them, and any other method is a single point on those. This sort of step missed our check against measurements. Against a barrier that we estimated from the measured lifetime of SiH₃ on Si(001) and an assumed prefactor, with zero-point terms added and the lowest of our mechanisms, r²SCAN+rVV10 was 0.34 eV too low (36% of its size). On the same structures the error was 0.34 eV (37%) in HSE06-D3(BJ), 0.53 eV (56%) in rev-vdW-DF2, 0.40 eV (43%) in RPBE. RPBE has no dispersion term, so can put a state that dispersion binds, as it does a large adsorbed molecule, far too high. The methods' agreement is therefore also counted without it."], "members": [{"member": "SiH₂Cl* → SiHCl* + H*", "note": "Its own record lists a doubt. In one of its states a bare dimer is flat, and the methods disagree on what that costs.", "r²SCAN+rVV10": 0.96, "HSE06-D3(BJ)": 1.08, "rev-vdW-DF2": 1.08, "RPBE": 1.12}, {"member": "SiH₂Cl* → SiH₂* + Cl*", "note": "Its own record lists a doubt.", "r²SCAN+rVV10": 0.48, "HSE06-D3(BJ)": 0.45, "rev-vdW-DF2": 0.42, "RPBE": 0.65}], "agreement": {"margin": 0.03, "all methods but RPBE": {"on_each_member's_sign": {"agree": 2, "disagree": 0}, "on_each_pair's_order": {"agree": 1, "disagree": 0}}, "all methods": {"on_each_member's_sign": {"agree": 2, "disagree": 0}, "on_each_pair's_order": {"agree": 1, "disagree": 0}}, "HSE06-D3(BJ) against r²SCAN+rVV10": {"on_each_member's_sign": {"agree": 2, "disagree": 0}, "on_each_pair's_order": {"agree": 1, "disagree": 0}, "mean_difference": 0.045, "mean_absolute_difference_as_percent_of_the_mean_size": 10.4, "mean_absolute_difference_in_changes_between_members_as_percent_of_their_mean_size": 31.3}, "rev-vdW-DF2 against r²SCAN+rVV10": {"on_each_member's_sign": {"agree": 2, "disagree": 0}, "on_each_pair's_order": {"agree": 1, "disagree": 0}, "mean_difference": 0.03, "mean_absolute_difference_as_percent_of_the_mean_size": 12.5, "mean_absolute_difference_in_changes_between_members_as_percent_of_their_mean_size": 37.5}, "RPBE against r²SCAN+rVV10": {"on_each_member's_sign": {"agree": 2, "disagree": 0}, "on_each_pair's_order": {"agree": 1, "disagree": 0}, "mean_difference": 0.165, "mean_absolute_difference_as_percent_of_the_mean_size": 22.9, "mean_absolute_difference_in_changes_between_members_as_percent_of_their_mean_size": 2.1}}}, {"quantity": "the largest rise on the whole way from the reactants to the products, any desorption included, in eV", "methods_and_checks": ["Plane-wave PAW DFT on slabs in the DFT code, with no zero-point terms. A learned potential proposed the structures, r²SCAN+rVV10 converged them, and any other method is a single point on those. This sort of step missed our check against measurements. Against a barrier that we estimated from the measured lifetime of SiH₃ on Si(001) and an assumed prefactor, with zero-point terms added and the lowest of our mechanisms, r²SCAN+rVV10 was 0.34 eV too low (36% of its size). On the same structures the error was 0.34 eV (37%) in HSE06-D3(BJ), 0.53 eV (56%) in rev-vdW-DF2, 0.40 eV (43%) in RPBE. RPBE has no dispersion term, so can put a state that dispersion binds, as it does a large adsorbed molecule, far too high. The methods' agreement is therefore also counted without it."], "members": [{"member": "SiH₂Cl* → SiHCl* + H*", "note": "Its own record lists a doubt. In one of its states a bare dimer is flat, and the methods disagree on what that costs.", "r²SCAN+rVV10": 0.96, "HSE06-D3(BJ)": 1.08, "rev-vdW-DF2": 1.08, "RPBE": 1.12}, {"member": "SiH₂Cl* → SiH₂* + Cl*", "note": "Its own record lists a doubt.", "r²SCAN+rVV10": 0.48, "HSE06-D3(BJ)": 0.45, "rev-vdW-DF2": 0.42, "RPBE": 0.65}], "agreement": {"margin": 0.03, "all methods but RPBE": {"on_each_member's_sign": {"agree": 2, "disagree": 0}, "on_each_pair's_order": {"agree": 1, "disagree": 0}}, "all methods": {"on_each_member's_sign": {"agree": 2, "disagree": 0}, "on_each_pair's_order": {"agree": 1, "disagree": 0}}, "HSE06-D3(BJ) against r²SCAN+rVV10": {"on_each_member's_sign": {"agree": 2, "disagree": 0}, "on_each_pair's_order": {"agree": 1, "disagree": 0}, "mean_difference": 0.045, "mean_absolute_difference_as_percent_of_the_mean_size": 10.4, "mean_absolute_difference_in_changes_between_members_as_percent_of_their_mean_size": 31.3}, "rev-vdW-DF2 against r²SCAN+rVV10": {"on_each_member's_sign": {"agree": 2, "disagree": 0}, "on_each_pair's_order": {"agree": 1, "disagree": 0}, "mean_difference": 0.03, "mean_absolute_difference_as_percent_of_the_mean_size": 12.5, "mean_absolute_difference_in_changes_between_members_as_percent_of_their_mean_size": 37.5}, "RPBE against r²SCAN+rVV10": {"on_each_member's_sign": {"agree": 2, "disagree": 0}, "on_each_pair's_order": {"agree": 1, "disagree": 0}, "mean_difference": 0.165, "mean_absolute_difference_as_percent_of_the_mean_size": 22.9, "mean_absolute_difference_in_changes_between_members_as_percent_of_their_mean_size": 2.1}}}, {"quantity": "the reaction energy, in eV", "methods_and_checks": ["Plane-wave PAW DFT on slabs in the DFT code, with no zero-point terms. A learned potential proposed the structures, r²SCAN+rVV10 converged them, and any other method is a single point on those. This sort of step missed our check against measurements. Against a barrier that we estimated from the measured lifetime of SiH₃ on Si(001) and an assumed prefactor, with zero-point terms added and the lowest of our mechanisms, r²SCAN+rVV10 was 0.34 eV too low (36% of its size). On the same structures the error was 0.34 eV (37%) in HSE06-D3(BJ), 0.53 eV (56%) in rev-vdW-DF2, 0.40 eV (43%) in RPBE. RPBE has no dispersion term, so can put a state that dispersion binds, as it does a large adsorbed molecule, far too high. The methods' agreement is therefore also counted without it."], "members": [{"member": "SiH₂Cl* → SiHCl* + H*", "note": "Its own record lists a doubt. In one of its states a bare dimer is flat, and the methods disagree on what that costs.", "r²SCAN+rVV10": -0.93, "HSE06-D3(BJ)": -0.86, "rev-vdW-DF2": -0.79, "RPBE": -0.83}, {"member": "SiH₂Cl* → SiH₂* + Cl*", "note": "Its own record lists a doubt.", "r²SCAN+rVV10": -0.83, "HSE06-D3(BJ)": -0.78, "rev-vdW-DF2": -0.71, "RPBE": -0.68}], "agreement": {"margin": 0.03, "all methods but RPBE": {"on_each_member's_sign": {"agree": 2, "disagree": 0}, "on_each_pair's_order": {"agree": 1, "disagree": 0}}, "all methods": {"on_each_member's_sign": {"agree": 2, "disagree": 0}, "on_each_pair's_order": {"agree": 1, "disagree": 0}}, "HSE06-D3(BJ) against r²SCAN+rVV10": {"on_each_member's_sign": {"agree": 2, "disagree": 0}, "on_each_pair's_order": {"agree": 1, "disagree": 0}, "mean_difference": 0.06, "mean_absolute_difference_as_percent_of_the_mean_size": 6.8, "mean_absolute_difference_in_changes_between_members_as_percent_of_their_mean_size": 20.0}, "rev-vdW-DF2 against r²SCAN+rVV10": {"on_each_member's_sign": {"agree": 2, "disagree": 0}, "on_each_pair's_order": {"agree": 1, "disagree": 0}, "mean_difference": 0.13, "mean_absolute_difference_as_percent_of_the_mean_size": 14.8, "mean_absolute_difference_in_changes_between_members_as_percent_of_their_mean_size": 20.0}, "RPBE against r²SCAN+rVV10": {"on_each_member's_sign": {"agree": 2, "disagree": 0}, "on_each_pair's_order": {"agree": 1, "disagree": 0}, "mean_difference": 0.125, "mean_absolute_difference_as_percent_of_the_mean_size": 14.2, "mean_absolute_difference_in_changes_between_members_as_percent_of_their_mean_size": 50.0}}}]}